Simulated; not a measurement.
{"formula": "Ni6GeTe2", "space_group": "I4mm", "property": "Bader charges", "method": {"name": "r²SCAN, with Bader's analysis of the density", "program": "our DFT code", "known_error": "In our tests on over 100 crystals, our DFT code's and VASP's mean charges of an element differed by 0.01 e in the median, and by about 0.3 e at most, in perchlorates, where our DFT code's match a calculation with all the electrons."}, "notes": ["Sites are numbered by element in the order of the structure's list, and are given only where an element's atoms differ by 0.05 e or more.", "A Bader charge is not an oxidation state: in a salt it's usually smaller, and in an alloy it also counts how the atoms share the space.", "Our own script averages the atoms' charges, and gives any maximum of the density on a bond between two like atoms of a non-metal or metalloid to those atoms.", "Electrons between the atoms, as in an electride, count as an atom's unless the density has a maximum there.", "The values leave out spin–orbit coupling."], "caution": "The crystal's structure or ground state is in some doubt; see the notes after the results.", "values": {"mean_charges_e": {"Ni": 0.0, "Ge": 0.18, "Te": -0.07}, "charges_of_unlike_sites_e": {"Ni1": -0.03, "Ni2": 0.07, "Ni3": -0.01, "Ni4": -0.03}, "mean_basin_volumes_Å3": {"Ni": 11.4, "Ge": 12.9, "Te": 24.2}}, "structure": {"cell": {"a": 3.721, "c": 18.705}, "sites": [["Ni", "2a", 0, 0, 0], ["Ni", "2a", 0, 0, 0.3087], ["Ni", "4b", 0, 0.5, 0.0867], ["Ni", "4b", 0, 0.5, 0.4125], ["Ge", "2a", 0, 0, 0.4987], ["Te", "2a", 0, 0, 0.1742], ["Te", "2a", 0, 0, 0.8184]], "relaxed_in": "r²SCAN", "starting_structure": "a calculated one, made by putting other elements into a structure from the Materials Project or the Crystallography Open Database and relaxing it with the learned potential PET-OMat"}, "ground_state": {"method": "r²SCAN", "program": "our DFT code", "energy_above_hull_meV_per_atom": 50, "magnetic_order": "ferromagnetic", "kind_of_order_is_decided_in_this_method": false}, "notes_on_the_results": {"notes": ["The remaining notes are on the crystal's structure and ground state.", "The magnetic order is undecided, since the lowest states are too close to rank with confidence. DFT often gives a metal weak moments that the real one lacks, so this one's may not be real."]}, "run_times": {"this_property": ["Our DFT code, r²SCAN single point with Bader charges (9 atoms, 784 k-points, spin-polarised): 8.2 min on 4 vCPUs (Intel Xeon)."]}}